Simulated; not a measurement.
{"formula": "Tl2NpW3O12", "space_group": "R-3m", "property": "refractive index and optical absorption", "method": {"name": "r²SCAN by independent particles, moved to HSE06's gap, without excitons, local fields, phonons or spin–orbit coupling", "program": "dft", "known_error": "We have no test on magnets, and in our tests on 54 other crystals with direct gaps over 1.2 eV, it missed the refractive index measured below the gap by 3% on average."}, "notes": ["Spin–orbit coupling, which is left out, splits a partly filled f shell, and may change the gap and this spectrum markedly.", "The onsets share the error of HSE06's gap. We have no test on such magnets, and in our tests on four magnetic dioxides of actinides HSE06 missed the measured gap by 0.3 eV on average.", "Coordinates of k are in the reciprocal axes of the conventional cell.", "The remaining notes are on the crystal's structure and ground state.", "A partly filled 5f shell has several states in r²SCAN, and a calculation can end in one that is up to 0.1 eV per atom above the lowest, with another gap and another ranking of the magnetic orders.", "The ground state's moments on neptunium are the spins alone, without the orbital moments that spin–orbit coupling brings. The real moments on neptunium, and their order, may be quite different, or they may vanish.", "r²SCAN puts the filled 5f levels of neptunium too high and the empty ones too low, so the real gap may be much wider than r²SCAN's, as it was by 1.5 to 2 eV in our tests of three dioxides.", "With spin–orbit coupling a gap in r²SCAN is usually too narrow, so it needn't be nearer the real one than the gap without.", "r²SCAN can choose the wrong magnetic order, or give one to a crystal that really has none."], "caution": "The crystal's structure or ground state is in some doubt; see the notes after the results.", "structure": {"cell": {"a": 7.365, "c": 18.899}, "sites": [["Tl", "6c", 0, 0, 0.3365], ["Np", "3a", 0, 0, 0], ["W", "9d", 0.5, 0, 0.5], ["O", "18h", 0.1201, 0.8799, 0.1787], ["O", "18h", 0.143, 0.857, 0.9324]], "relaxed_in": "r²SCAN", "starting_structure": "a calculated one from the Alexandria database"}, "values": {"refractive_index_at_long_wavelengths": 2.22, "electronic_permittivity": 4.92, "refractive_index_at_589_nm": 2.34, "refractive_index_at_589_nm_by_polarisation": {"across c": 2.29, "along c": 2.43}, "birefringence_at_long_wavelengths": 0.091, "birefringence_at_589_nm": 0.141, "abbe_number": null, "onset_of_direct_absorption_at_1_per_μm_eV": 2.59, "onset_above_band_gap_eV": 0.33, "onset_of_direct_absorption_at_10_per_μm_eV": 2.84, "direct_absorption_at_589_nm_per_μm": 0, "efficiency_of_an_ideal_solar_cell_0.5_μm_thick_by_direct_absorption_percent": 9.4}, "ground_state": {"method": "r²SCAN", "program": "dft", "energy_above_hull_meV_per_atom": 52, "magnetic_order": "ferromagnetic", "kind_of_order_is_decided_in_this_method": false}, "notes_on_the_results": {"notes": ["Every transition is moved up by 1.59 eV, which makes the least direct gap 2.48 eV, as in HSE06. The band gap in HSE06 is 2.25 eV, and without phonons nothing is absorbed between the two.", "The transition across r²SCAN's least direct gap, at the zone-boundary point k = (0, 0, 1.5), is forbidden or nearly so: its Kane energy 2|p|²/m is under 0.01 eV. The first transition at that point whose mean Kane energy is 1 eV or more lies 2.12 eV higher.", "Some polarisation reaches 1 per μm at 2.52 eV, and at 2.72 eV all of them do, a spread of 0.20 eV. By axis, it is first reached at 2.72 eV across c and 2.52 eV along c.", "Up to 9 eV, the mean ε₂, smoothed by 0.1 eV, has peaks of 1.4 at 2.9 eV, 1.2 at 3.8 eV and 11 at 5.9 eV.", "The mean index rises by 0.1725 from 656 to 486 nm, for an Abbe number of 7.8, which doesn't count, since the crystal absorbs at or near those wavelengths.", "The mean indices, the absorption, its onsets and the efficiency are from n and k averaged over the three principal polarisations, whose permittivities are the eigenvalues of the complex tensor. The electronic permittivity is the mean of those eigenvalues in the static limit, and so needn't be the mean index squared.", "Sunlight (AM1.5G) offers 9.7 mA/cm² above the band gap of 2.25 eV, of which a film 500 nm thick on a mirror, with no reflection at its front, absorbs 5.3 by direct transitions. With only the radiative loss of a perfect absorber with that gap, a film's efficiency would be 9.4%. That is as uncertain as the absorption near the edge.", "The shift exceeds the gap that it corrects, so the strength of the absorption near the edge is uncertain. Where that absorption is strong, the index is uncertain too, even at long wavelengths. A first run for the spectrum, which isn't listed, settled in another electronic state. It was repeated from the ground state's saved density, and its time includes finding that density again. That density is from an SCF without the optical output, with a smearing of 0.05 eV, starting moments of up to 2.55 μB (the ground state's reach 2.55) and the setting mixing: {negative_modes: turned}. The listed iterations are the optical run's alone. In a magnet one shift for all transitions is crude, and those within an ion's own shell, which colour many such crystals, are missing. With Tl and Np, spin–orbit coupling could lower the edge by anything from almost nothing to about 1.2 eV, and no value from this spectrum is corrected for that. If p, d or f levels of Tl, Np and W form a band edge, spin–orbit coupling mixes them, which can brighten a weak or forbidden transition, though not one that parity forbids, and can shrink the spread between polarisations. r²SCAN misplaces the f levels of Np, so the transitions from or to them are unreliable.", "The remaining notes are on the crystal's structure and ground state.", "The magnetic order is undecided, since the orders that were compared may have ended in different structures or states."]}, "run_times": {"this_property": ["HSE06 single point with band energies, 2 runs (18 atoms, 3×3×3 k-mesh, bands at 5 k-points, spin-polarised): 5.6 to 8.9 min each on 16 vCPUs (Intel Xeon).", "PBEsol+U single point, 2 runs (18 atoms, 2×2×2 k-mesh, spin-polarised): 21 to 27 s each on 4 vCPUs (Intel Xeon).", "PBEsol+U search for the lowest filling of the orbitals (18 atoms, 2×2×2 k-mesh, spin-polarised, light settings): 3.4 min on 4 vCPUs (Intel Xeon).", "r²SCAN single point with independent-particle optics, 2 runs (18 atoms, 5×5×5 k-mesh, spin-polarised): 5.8 min (1 k-point for the optics, 52 empty bands) and 19 min (88 empty bands, k·p interpolation between the k-points) on 16 vCPUs (Intel Xeon).", "Together these used 11 vCPU-hours."]}}